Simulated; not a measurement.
{"formula": "CrNi2", "space_group": "Cmcm", "property": "Bader charges", "method": {"name": "r²SCAN, with Bader's analysis of the density", "program": "our DFT code", "known_error": "In our tests on over 100 crystals, our DFT code's and VASP's mean charges of an element differed by 0.01 e in the median, and by about 0.3 e at most, in perchlorates, where our DFT code's match a calculation with all the electrons."}, "notes": ["Sites are numbered by element in the order of the structure's list, and are given only where an element's atoms differ by 0.05 e or more.", "A Bader charge is not an oxidation state: in a salt it's usually smaller, and in an alloy it also counts how the atoms share the space.", "Our own script averages the atoms' charges, and gives any maximum of the density on a bond between two like atoms of a non-metal or metalloid to those atoms.", "Electrons between the atoms, as in an electride, count as an atom's unless the density has a maximum there.", "The remaining notes are on the crystal's structure and ground state.", "r²SCAN puts the magnetic metals Cr, Fe and Co too low in energy beside many of their compounds, so one that has been made can seem unstable, most of all where that element is among its competing phases.", "r²SCAN can give a metal moments that are too large, or that the real one lacks, and can choose the wrong order."], "caution": "The crystal's structure or ground state is in some doubt; see the notes after the results.", "values": {"mean_charges_e": {"Cr": 0.72, "Ni": -0.36}, "charges_of_unlike_sites_e": {"Ni1": -0.43, "Ni2": -0.29}, "mean_basin_volumes_Å3": {"Cr": 10.0, "Ni": 11.6}}, "structure": {"cell": {"a": 2.491, "b": 13.167, "c": 4.059}, "sites": [["Cr", "4c", 0, 0.1138, 0.25], ["Ni", "4c", 0, 0.4477, 0.25], ["Ni", "4c", 0, 0.78, 0.25]], "relaxed_in": "r²SCAN", "starting_structure": "a calculated one from the Alexandria database"}, "ground_state": {"method": "r²SCAN", "program": "our DFT code", "energy_above_hull_meV_per_atom": 38, "magnetic_order": "antiferromagnetic"}, "notes_on_the_results": {"notes": ["The remaining notes are on the crystal's structure and ground state.", "Another structure of this formula, one from the Materials Project in space group Immm, lies 26 meV per atom below the crystal.", "In its magnetic order, a distortion shifts atoms by up to 0.01 Å, which is averaged out in the structure that is given."]}, "run_times": {"this_property": ["Our DFT code, r²SCAN single point with Bader charges (12 atoms, 800 k-points, spin-polarised): 63 s on 16 vCPUs (AMD EPYC)."]}}